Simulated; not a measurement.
{"formula": "CsCuAlF6", "space_group": "Imma", "property": "relaxed structure and formation energy", "method": {"name": "r²SCAN", "program": "dft", "known_error": "On oxides and halides in our tests, it missed measured formation enthalpies by 0.07 eV per atom and volumes by 1% on average. Its competing phases and elements may have used any of our builds. Put on one zero, their energies agreed within 0.13 meV per atom in nine of ten, but about one magnetic run in fifty ended in another state."}, "notes": ["A learned potential took the relaxation's first steps, and DFT finished it. No distortion of lower symmetry was looked for, except any that an order of spins or orbitals brings, so the crystal may be unstable against one.", "The hull is built from a list of measured and predicted phases of these elements, in the same method. Most of those were relaxed by a learned potential and then loosely by DFT, which in a few left the potential's cell as it was.", "In our tests the cohesive energies of 22 transition metals missed by 0.4 eV per atom on average, and a compound carries its elements' errors in proportion.", "A label such as F1 counts that element's sites, in the structure's order.", "The formation energy is relative to bcc Cs, fcc Cu, fcc Al and F₂ molecules.", "The relaxed crystal is itself among the listed phases, one from the Materials Project.", "r²SCAN can choose the wrong magnetic order, or give one to a crystal that really has none."], "caution": "Some of these results are doubtful; see the notes after them.", "values": {"formation_energy_eV_per_atom": -3.072, "energy_above_hull_meV_per_atom": 0, "cohesive_energy_eV_per_atom": 4.57, "band_gap_eV": 1.22, "gap_is_direct": false, "least_direct_gap_eV": 1.24, "density_g_per_cm3": 4.35, "volume_Å3_per_atom": 14.32, "magnetic_order": "antiferromagnetic", "kind_of_order_is_decided_in_this_method": true, "net_moment_μB_per_formula_unit": 0.0, "dimensions_of_bonding": 3, "is_polar": false, "nearest_neighbours_Å": {"Al–F": 1.79, "Cu–F": 1.9, "Cs–F": 3.04}, "neighbours": {"Cs": "18 F at 3.04 to 3.73 Å", "Cu": "6 F (2 at 1.90 and 4 at 2.08 Å) [CuF₆ octahedron, angles 86 to 94°]", "Al": "6 F (4 at 1.79 and 2 at 1.84 Å) [AlF₆ octahedron]", "F1": "2 Cu at 1.90 Å (136° apart) and 1 Cs at 3.20 Å", "F2": "2 Al at 1.84 Å (152° apart) and 1 Cs at 3.35 Å", "F3": "1 Al at 1.79 Å, 1 Cu at 2.08 Å (Al–F–Cu 136°) and 2 Cs at 3.04 and 3.52 Å"}, "shortest_distances_of_other_pairs_Å": {"Cu–Cu": 3.51, "Al–Al": 3.57, "Cu–Al": 3.59}, "lowest_mixture_of_other_formulas": [{"formula": "CsAlF4", "space_group": "P-62m", "share_of_atoms": 0.667, "formation_energy_eV_per_atom": -3.653, "structure_is_from": "the Materials Project"}, {"formula": "CuF2", "space_group": "P2_1/c", "share_of_atoms": 0.333, "formation_energy_eV_per_atom": -1.833, "structure_is_from": "the Materials Project"}], "energy_above_that_mixture_meV_per_atom": -26}, "structure": {"cell": {"a": 7.027, "b": 7.148, "c": 10.267}, "sites": [["Cs", "4e", 0, 0.25, 0.6306], ["Cu", "4c", 0.25, 0.25, 0.25], ["Al", "4a", 0, 0, 0], ["F", "4e", 0, 0.25, 0.3192], ["F", "4e", 0, 0.25, 0.957], ["F", "16j", 0.1812, 0.0376, 0.1198]], "relaxed_in": "r²SCAN", "before_relaxation": {"source": "a calculated one from the Materials Project", "space_group": "Imma", "cell": {"a": 7.192, "b": 7.197, "c": 10.392}, "sites": [["Cs", "4e", 0, 0.25, 0.6244], ["Cu", "4c", 0.25, 0.25, 0.25], ["Al", "4a", 0, 0, 0], ["F", "4e", 0, 0.25, 0.3233], ["F", "4e", 0, 0.25, 0.952], ["F", "16j", 0.1801, 0.0416, 0.1182]]}}, "notes_on_the_results": {"notes": ["Through its 6 F, Cu shares corners with 2 Cu (Cu–F–Cu 136°) and 4 Al. Through its 6 F, Al shares corners with 4 Cu and 2 Al (Al–F–Al 152°). That count leaves out Cs.", "Another structure of this formula, one from the Materials Project in space group Pnma, lies 1 meV per atom below the crystal, which counts as a tie, and has nearly the same volume.", "The band gap is indirect, from the zone-boundary point k = (0, 0, 1) to the zone-boundary point k = (0.5, 0, 0.5). The least direct gap lies at a point near k = (0.55, 0, 0). Here k is in the reciprocal axes of the conventional cell.", "Without a U, the gap in r²SCAN of a compound with moments on an open d shell can be several times too narrow."]}, "run_times": {"relaxation_and_ground_state": ["The learned potential PET-MAD, first guess at the structure, which DFT may not use (18 atoms): 14 s on 4 vCPUs (Intel Xeon).", "r²SCAN single point, 6 runs (18 atoms): from 15 s (48 k-points, light settings) to 31 s (48 k-points, spin-polarised) on 4 vCPUs (Intel Xeon), summing to 2.3 min.", "r²SCAN single point, 9 runs (spin-polarised): from 9 s (36 atoms, 24 k-points, light settings) to 27 s (18 atoms, 144 k-points) on 16 vCPUs (Intel Xeon), summing to 2.5 min.", "r²SCAN relaxation, 2 runs (18 atoms, spin-polarised): 17 s (48 k-points, 4 steps) and 30 s (72 k-points, 6 steps) on 16 vCPUs (Intel Xeon).", "r²SCAN single point with band energies, 2 runs (18 atoms, 144 k-points, spin-polarised): 33 s (bands at 59 k-points) and 38 s (bands at 90 k-points) on 16 vCPUs (Intel Xeon).", "Together these used 82 vCPU-minutes."]}}